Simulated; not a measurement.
{"step": "NH* + O* → OH* + N*", "face": "W(110)", "about": "Part of a network of reactions for the thermal atomic layer deposition of W on itself. The slab was cut from the crystal at rev-vdW-DF2's lattice (a = 3.172 Å), and is 6.7 Å thick, with its lowest 50% of atoms held. In rev-vdW-DF2's tests of this slab with Cl, CO and an adatom, a finer k-mesh than the energies' moved an energy of adsorption by up to 0.04 eV (2.1%), a wider cell (where the site was the same) by 0.010 eV (0.5%), and more held layers by 0.02 eV (0.8%), where the percentages are of those energies' mean size.", "method": "Plane-wave PAW DFT in our DFT code. rev-vdW-DF2 made the structures and vibrations, from starts that learned potentials proposed, and r²SCAN+rVV10, optB88-vdW and RPBE are single points on those structures. optB88-vdW is close kin to rev-vdW-DF2, so their agreement shows little, and RPBE has no dispersion, so it binds large fragments too weakly. A star marks what is adsorbed. Each fragment is alone in its cell on a clean face, where a film that grows is crowded and rough. Energies are electronic, with no zero-point energy unless they say so. The slab is W64, with its lowest 32 atoms held, in a cell of 1.14 nm² by 22.5 Å, with a dipole correction. Its k-mesh is 3×3 for structures and 3×3 for energies, which are extrapolated from a Gaussian smearing of 0.2 eV. Each energy had a search for lower electronic states. rev-vdW-DF2's also tested for a magnet, and the other methods have spin only where it found one. Wavenumbers are with the slab held still, so by the reduced mass the stretch of a bond to one of its atoms is too low, by up to about half where that atom is much the lighter. Reactants and products are each at their lowest found, and apart, from runs that aren't among those timed here. Atoms count as bonded within 1.22 times the sum of their covalent radii plus 0.1 Å, and hollows of different stacking aren't told apart.", "search": "The learned potential PET-MAD began 18 scans and 40 guesses with the bonds half made, and refined the lowest, which it also tried at 24 other places. Another learned potential climbed from 32 copies of the lowest tops. DFT tried 3 of the lowest paths, and a lower one may exist. Moves between sites and conformers are taken to be faster than the step. One calculator jumped between all these structures, which is the likely cause of any warning on its trajectory's energy.", "known_errors": ["Against 15 barriers of small molecules on Ru, Rh, Ir and NiAl, derived from measurements (three are those of functionals that match molecular beams, one of them RPBE), the mean absolute error was 0.41 eV (46% of the mean size) in rev-vdW-DF2, 0.50 (55%) in r²SCAN+rVV10, 0.35 (39%) in optB88-vdW and 0.16 (18%) in RPBE. On average rev-vdW-DF2 put the 7 from the gas 0.56 eV (77%) too low, the 5 splittings on the surface 0.29 eV (31%) too low and the 3 recombinations 0.28 eV (22%) too high. In rev-vdW-DF2, 29 differences between them of over 0.2 eV (0.87 on average) were 58% off, and 86% had the right sign. So rev-vdW-DF2 missed our pass mark (0.2 eV and 25%, with differences under 50% off and 85% right in sign). RPBE met it. Trends between faces are barely tested. No measured case had a halogen, a precursor or a large ligand, or was on Mo or a silicide.", "A random 162 steps were searched again on PET-MAD alone, about three times as hard and from another seed. In rev-vdW-DF2 its top was over 0.1 eV lower (about 14% of a typical barrier) in 24, and that much higher in 11. Only 10 of the lower ones were converged saddles that lead to the products, and those were at most 0.5 eV lower.", "As a test of the program alone, VASP made r²SCAN+rVV10 single points on the same structures for 1099 steps of smaller fragments without spin. Its barriers differed from our DFT code's by a mean 0.004 eV (0.6% of their mean size), and by at most 0.03."], "outcome": "The top is a saddle that was converged on DFT's forces, with a negative curvature along its mode. DFT relaxations from its two sides gave the structures before and after it. Those could stop at 0.05 eV/Å, so either may be a shelf and no true minimum.", "top_above_the_reactants_eV": {"rev-vdW-DF2": 1.65, "r²SCAN+rVV10": 1.74, "optB88-vdW": 1.7, "RPBE": 1.66, "range": "0.09 eV, 5% of their mean size (0.09 eV without RPBE)"}, "reaction_energy_eV": {"rev-vdW-DF2": 1.07, "r²SCAN+rVV10": 1.07, "optB88-vdW": 1.07, "RPBE": 1.06, "range": "0.01 eV, 1% of their mean size (0.00 eV without RPBE)", "signs": "agree"}, "rates": {"about": "By transition-state theory, at kT/h over the highest in free energy of the top and the two sides, with no tunnelling, diffusion or count of equivalent paths. Where two fragments meet, a constant is per site, and is to be multiplied by both coverages. The adsorbate's atoms vibrate harmonically on a rigid slab, with imaginary modes and those under 50 cm⁻¹ raised to that, which understates the entropy of what is loosely bound.", "°C": [200, 300, 400], "forward": {"rev-vdW-DF2_zero_point_change_to_the_top_eV": -0.12, "rev-vdW-DF2_prefactor_over_the_top_at_300_°C_per_s": "8.0e+12", "log10_rate_constant_per_s": {"rev-vdW-DF2": [-3.4, -0.5, 1.5], "r²SCAN+rVV10": [-4.4, -1.3, 0.8], "optB88-vdW": [-3.9, -0.9, 1.2], "RPBE": [-3.5, -0.6, 1.4], "range": [1.0, 0.8, 0.7], "range_without_RPBE": [1.0, 0.8, 0.7]}}, "backward": {"rev-vdW-DF2_zero_point_change_to_the_top_eV": -0.11, "rev-vdW-DF2_prefactor_over_the_top_at_300_°C_per_s": "4.5e+12", "log10_rate_constant_per_s": {"rev-vdW-DF2": [7.6, 8.5, 9.1], "r²SCAN+rVV10": [6.6, 7.7, 8.4], "optB88-vdW": [7.1, 8.1, 8.8], "RPBE": [7.4, 8.3, 9.0], "range": [1.0, 0.8, 0.7], "range_without_RPBE": [1.0, 0.8, 0.7]}}}, "in_rev-vdW-DF2": {"apart": {"NH*": "N to 3 W", "O*": "O to 3 W", "N*": "N to 3 W", "OH*": "O to 3 W"}, "along_the_path": {"before": {"eV_against_the_top_on_the_structures_mesh": -1.62, "parting_N1–H2_Å": 1.03, "forming_H2–O3_Å": 2.92, "bonded": "N to 3 W; O to 3 W"}, "top": {"eV_against_the_top_on_the_structures_mesh": 0.0, "parting_N1–H2_Å": 1.38, "forming_H2–O3_Å": 1.21, "bonded": "N to 3 W; H to 1 W; O to 2 W"}, "after": {"eV_against_the_top_on_the_structures_mesh": -0.53, "parting_N1–H2_Å": 2.9, "forming_H2–O3_Å": 0.98, "bonded": "N to 3 W; O to 3 W"}}, "at_the_top": {"bonds_to_the_slab_Å": {"N1–W(s)": [2.04, 2.04, 2.1], "H2–W(s)": [2.14], "O3–W(s)": [2.06, 2.13]}, "own_bonds_Å": {"H2–O3": 1.21}, "bader_charge_e": -1.96, "bader_charges_e": {"N1": -1.35, "H2": 0.53, "O3": -1.14}, "work_function_eV": {"clean": 5.02, "with_it": 5.04}, "d_band_centre_of_the_bonded_atoms_when_clean_eV": 0.0, "largest_move_of_a_slab_atom_Å": 0.14, "wavenumbers_cm-1": "1507i 203 343 415 493 504 642 1076 1471", "structure_Å": "N1 0.00 0.00 1.21; H2 0.57 -1.11 1.80; O3 1.00 -2.20 1.47; W(s) -0.46 -1.66 0.01; W(s) -1.38 0.96 0.05; W(s) 1.42 0.90 0.06; W(s) 2.43 -1.75 0.05"}}, "run_times": ["a search for a fragment's poses with the learned potential PET-MAD (66 atoms): 72 s on 16 vCPUs (Intel Xeon).", "a search for a step's saddles with the learned potential PET-MAD (67 atoms): 280 s on 16 vCPUs (Intel Xeon).", "rev-vdW-DF2 search for a saddle and its ends in our DFT code, with the learned potential PET-MAD choosing the steps (67 atoms): 949 s on 16 vCPUs (AMD EPYC).", "rev-vdW-DF2 relaxation of a slab in our DFT code (64 atoms): 78 s on 16 vCPUs (Intel Xeon).", "rev-vdW-DF2 single point on a slab in our DFT code, with a search for lower electronic states, 3 runs (64 to 67 atoms): 35 to 337 s each on 16 vCPUs (AMD EPYC).", "r²SCAN+rVV10 single point on a slab in our DFT code, with a search for lower electronic states, 2 runs (64 to 67 atoms): 196 to 500 s each on 16 vCPUs (Intel Xeon).", "optB88-vdW single point on a slab in our DFT code, with a search for lower electronic states, 2 runs (64 to 67 atoms): 75 to 139 s each on 16 vCPUs (AMD EPYC, Intel Xeon).", "RPBE single point on a slab in our DFT code, with a search for lower electronic states, 2 runs (64 to 67 atoms): 36 to 39 s each on 16 vCPUs (AMD EPYC).", "searches for saddles and their ends with a learned potential, and not DFT (67 atoms): 11 s on one shared H100.", "rev-vdW-DF2 force constants of an adsorbate by finite differences in our DFT code (67 atoms): 659 s on 16 vCPUs (Intel Xeon)."]}